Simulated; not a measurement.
{"formula": "IrAsS4", "space_group": "C2/m", "property": "Bader charges", "method": {"name": "r²SCAN+rVV10, with Bader's analysis of the density", "program": "our DFT code", "known_error": "In our tests on over 100 crystals, our DFT code's and VASP's mean charges of an element differed by 0.01 e in the median, and by about 0.3 e at most, in perchlorates, where our DFT code's match a calculation with all the electrons."}, "notes": ["Sites are numbered by element in the order of the structure's list, and are given only where an element's atoms differ by 0.05 e or more.", "A Bader charge is not an oxidation state: in a salt it's usually smaller, and in an alloy it also counts how the atoms share the space.", "Our own script averages the atoms' charges, and gives any maximum of the density on a bond between two like atoms of a non-metal or metalloid to those atoms.", "The values leave out spin–orbit coupling."], "caution": "The crystal's structure or ground state is in some doubt; see the notes after the results.", "values": {"mean_charges_e": {"Ir": 0.66, "As": 1.06, "S": -0.43}, "charges_of_unlike_sites_e": {"S1": -0.47, "S2": -0.39}, "mean_basin_volumes_Å3": {"Ir": 15.2, "As": 12.7, "S": 21.9}}, "structure": {"cell": {"a": 12.405, "b": 3.495, "c": 5.981, "beta": 117.17}, "sites": [["Ir", "2a", 0, 0, 0], ["As", "2d", 0, 0.5, 0.5], ["S", "4i", 0.1213, 0, 0.7916], ["S", "4i", 0.3877, 0, 0.7281]], "relaxed_in": "r²SCAN+rVV10", "starting_structure": "a calculated one from the Alexandria database"}, "ground_state": {"method": "r²SCAN+rVV10", "program": "our DFT code", "energy_above_hull_meV_per_atom": 9, "magnetic_order": "none"}, "notes_on_the_results": {"notes": ["The remaining notes are on the crystal's structure and ground state.", "In r²SCAN+rVV10, a gap as narrow as this crystal's is often half the real one, or less."]}, "run_times": {"this_property": ["Our DFT code, r²SCAN+rVV10 single point with Bader charges (6 atoms, 384 k-points): 22 s on 4 vCPUs (AMD EPYC)."]}}